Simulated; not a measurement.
{"formula": "LiAl(PO4)(OH)", "space_group": "P-1", "property": "relaxed structure and ground state", "method": {"name": "PBE", "program": "dft", "in_general": "The crystal is relaxed with density functional theory in a plane-wave PAW code, using PBE, a GGA functional, with spin. DFT starts from a learned potential's guess (PET-MAD or PET-OMat) where that lies near the starting structure, and from the starting structure too where the guess goes far. A few collinear magnetic orders are tried wherever a moment survives, and the relaxation keeps the starting symmetry unless such an order lowers it. All this is at 0 K, for perfectly ordered crystals, without zero-point energy, spin–orbit coupling, a Hubbard U or long-range dispersion forces."}, "values": {"volume_Å3_per_atom": 9.26, "density_g_per_cm3": 2.91, "formation_energy_eV_per_atom": -2.334, "band_gap_eV": 5.74, "least_direct_gap_eV": 5.78, "magnetic_order": "none"}, "structure": {"cell": {"a": 5.083, "b": 5.258, "c": 7.125, "alpha": 106.53, "beta": 109.15, "gamma": 98.06}, "sites": [["Li", "2i", 0.2517, 0.6087, 0.1832], ["Al", "1a", 0, 0, 0], ["Al", "1b", 0, 0, 0.5], ["H", "2i", 0.34, 0.0692, 0.3445], ["P", "2i", 0.3259, 0.6432, 0.7668], ["O", "2i", 0.1228, 0.6755, 0.8909], ["O", "2i", 0.1385, 0.9576, 0.2741], ["O", "2i", 0.266, 0.7964, 0.6076], ["O", "2i", 0.3, 0.3347, 0.6587], ["O", "2i", 0.3554, 0.2425, 0.0746]], "relaxed_in": "PBE", "starting_structure": "a measured one from the Crystallography Open Database", "before_relaxation": {"space_group": "P-1", "cell": {"a": 5.032, "b": 5.188, "c": 7.019, "alpha": 106.62, "beta": 109.27, "gamma": 97.9}, "sites": [["Li", "2i", 0.2506, 0.6102, 0.1899], ["Al", "1a", 0, 0, 0], ["Al", "1b", 0, 0, 0.5], ["H", "2i", 0.312, 0.054, 0.348], ["P", "2i", 0.3261, 0.6418, 0.7665], ["O", "2i", 0.1221, 0.6753, 0.8897], ["O", "2i", 0.1361, 0.9581, 0.2735], ["O", "2i", 0.2627, 0.7903, 0.6035], ["O", "2i", 0.3018, 0.3326, 0.6592], ["O", "2i", 0.3562, 0.24, 0.0743]]}}, "measured": ["Measured at an unlisted temperature: a = 5.032 Å, b = 5.188 Å, c = 7.019 Å, α = 106.62°, β = 109.27° and γ = 97.90° (Groat et al., American Mineralogist 75, 992, 1990; COD 9001290). The relaxed volume is 4.0% larger. In the measured cell, the relaxed fractional coordinates put every atom but H within 0.05 Å of its measured place, and every H within 0.17 Å. A measured place of H is often rough, above all where it was found with X-rays, which hardly see H and put it too near the atom that it is bonded to."], "notes_on_the_results": {"notes": ["Relaxed LiAl(PO₄)(OH): space group P-1, 18 atoms in the primitive cell, 9.26 Å³ per atom, 2.91 g/cm³", "Neighbours: Li has 5 O at 2.00 to 2.12 Å. Al1 and Al2 have 6 O at 1.87 to 1.94 Å [AlO₆ octahedron, angles 86 to 94°]. H has 1 O at 0.99 Å, and faces 1 O at 1.91 Å (O–H···O 160°). P has 4 O (3 at 1.55 and 1 at 1.56 Å). O1 has 1 P at 1.56 Å, 1 Al at 1.94 Å and 2 Li at 2.06 and 2.12 Å. O2 has 1 H at 0.99 Å, 2 Al at 1.93 and 1.94 Å and 1 Li at 2.00 Å. O3 has 1 P at 1.55 Å and 1 Al at 1.94 Å (P–O–Al 140°). O4 and O5 have 1 P at 1.55 Å, 1 Al at 1.87 to 1.92 Å and 1 Li at 2.07 to 2.12 Å. The shortest Li–Li distance is 2.79 Å, Li–Al 2.96 Å and Al–Al 3.56 Å.", "DFT ends in this structure both from the starting structure and from a learned potential's guess.", "Formation energy: −2.334 eV per atom, from bcc Li (space group Im-3m), fcc Al (space group Fm-3m), H₂ molecules, black P (space group Cmce; measured enthalpies usually start from red P or else from white P, which lies higher) and O₂ molecules.", "Magnetism: no moments survive from a start with parallel spins.", "Band gap (PBE): 5.74 eV, indirect, from a point near k = (0.37, 0.06, −0.31) to Γ. The least direct gap is 5.78 eV, at Γ. Here k is in the reciprocal axes of the conventional cell."]}, "run_times": {"this_calculation": ["PBE single point, 2 runs (18 atoms, 72 k-points, spin-polarised): 16 to 18 s each on 4 vCPUs (AMD EPYC).", "PBE single point (18 atoms, 270 k-points): 9 s on 16 vCPUs (AMD EPYC).", "PBE relaxation, 2 runs (18 atoms): 6 s (45 k-points, 7 steps) and 31 s (72 k-points, 8 steps) on 16 vCPUs.", "PBE single point with band energies (18 atoms, 72 k-points, bands at 215 k-points): 16 s on 16 vCPUs (Intel Xeon).", "PBE single point with band energies (18 atoms, 72 k-points, bands at 30 k-points): 6 s on 4 vCPUs (AMD EPYC).", "Together these used 19 vCPU-minutes."]}}